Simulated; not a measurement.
{"material": "amorphous SiO₂/largely crystalline HfO₂ with an oxide layer of 75% U and 25% Be", "family": "dipole layers between amorphous silica and largely crystalline hafnia", "design": {"dopant": "Be", "codopant": "U", "share": 75}, "added_cations_1e14_per_cm2": {"Be": 1.81, "U": 5.44}, "method": "Learned potentials made this structure. NEP89 quenched the two films, and PET-MAD relaxed them, and then, with every mass set to 25 u, melted the middle of the stack at 5000 K, held it at 3200 K for 4.5 ps, cooled it to 1400 K in 9 ps and then to 100 K, and relaxed it. r²SCAN at 500 eV (PAW, Γ point, dipole correction) then relaxed it for up to 12 steps, towards 0.12 eV/Å. Atoms tagged 0 stayed where the potentials put them, and those tagged 2 moved as one body. The undoped stacks' and crystalline oxides' values were calculated beforehand in the DFT code, with the same PAW files. A threshold shift is the vacuum step of a blank, which is the same stack with a layer of HfO₂, less this stack's.", "check_against_measurements": "This method missed its check: for six elements, differences between mean shifts were 0.32 V off, where 0.25 was allowed and predicting no change gives 0.44. That supports a large change's direction, and not its size. The other quantities are unchecked. No measured shift was compared for Be. No measured shift was compared for U.", "limits": "There is no silicon channel, gate metal or fixed charge, and the layer was put at the interface by hand. The potentials have no explicit long-range electrostatics. PET-MAD's energies favour large dipoles more than r²SCAN's do, so it probably exaggerates differences between layers. The slab's free faces can set its gap. The melt's height is fixed by an assumed volume for each oxide, which the added thickness mostly repeats.", "note": "This is one small glass. Its step scatters from glass to glass by 0.6 to 1.2 V, depending on the layer, so only the mean of many is a prediction. A state's shares are as the DFT code divides it among the atoms, and another division would give other shares.", "zero_of_the_shifts": "The blank only adds HfO₂ to HfO₂, which should shift nothing, yet its vacuum step lies 0.26 ± 0.05 V from that of the stack with no layer, for an unknown cause. So the zero of these shifts is unsure by about that much, and those from the blank were mostly more negative than the measured ones. This layer's mean shift is negative from the blank and positive from the stack with no layer, so the calculation doesn't show which way it moves a threshold.", "threshold_shift_of_all_cells_V": {"mean": -0.044, "standard_error": 0.062, "cells": 123, "mean_from_the_stack_with_no_layer": 0.228}, "r2SCAN": {"vacuum_step_hafnia_less_silica_eV": -1.661, "slab_gap_eV": 1.577, "highest_filled_state_shares": {"Si": 0.01, "O": 0.78, "Hf": 0.01, "U": 0.2, "Be": 0.0}, "lowest_empty_state_shares": {"Si": 0.0, "O": 0.09, "Hf": 0.0, "U": 0.91, "Be": 0.0}, "threshold_shift_V": -0.431, "largest_force_left_eV_per_angstrom": 0.098, "dopants": {"Be": {"effective_coordination_number": 3.96, "oxygen_bond_angstrom": 1.653, "share_of_its_oxygens_on_Si": 0.0, "share_of_its_oxygens_on_Hf": 0.62}, "U": {"effective_coordination_number": 4.02, "oxygen_bond_angstrom": 1.984, "share_of_its_oxygens_on_Si": 0.3, "share_of_its_oxygens_on_Hf": 0.26}}, "Si_O_Si_bridges": 43, "oxygens_on_one_Si": 10, "O_O_bonds": 0}, "structure_from_the_learned_potentials": {"cell_angstrom": [10.5, 10.5, 30.0], "elements": "Si O Si Si Si O O O O Si O O Si O O O O O Si O O Si O O Si Si O Si O Si O O O O Si O O Si O Si O O O Si Si O Si Si Si O Si O O O Si O O O O O O O O Si O O O O O Si O O O Hf Hf Hf Hf Hf Hf O Hf O Hf O O O O O Hf Hf O O O O Hf O O O Hf O O O O O Hf O O O O Hf Hf Hf Hf O O O O O O O O Hf O Hf O O O Hf O O O O Hf O O O O Hf O Hf O O Hf O O O U O O O O O Be O O O O Be O O O O O U U O U O O U U O", "tags": "1111011000111011111000110010011000100100011110010011110001100100001101111212212111112121222112222111121212112122121122111121122111221122222212221111111111111111111111111111", "positions_angstrom": [[9.193, 8.493, 11.878], [8.973, 10.085, 12.008], [6.407, 7.485, 11.929], [2.718, 7.948, 9.449], [8.864, 7.868, 6.439], [9.643, 6.989, 14.894], [2.315, 7.626, 10.98], [5.533, 2.681, 6.776], [7.373, 4.471, 6.136], [2.384, 2.802, 8.992], [6.843, 9.573, 14.563], [9.301, 3.956, 10.431], [5.04, 4.686, 11.76], [10.433, 10.126, 8.667], [5.334, 0.723, 10.688], [8.541, 7.173, 17.228], [9.162, 8.09, 10.302], [3.185, 1.625, 9.761], [7.93, 7.437, 9.485], [9.747, 3.645, 5.488], [7.304, 3.575, 8.581], [9.928, 2.061, 5.868], [5.893, 5.977, 12.313], [0.05, 8.099, 12.57], [4.35, 5.27, 8.896], [6.373, 3.944, 7.287], [3.467, 9.424, 9.51], [0.784, 9.171, 7.655], [3.167, 4.187, 8.777], [2.162, 4.681, 13.065], [0.89, 4.242, 12.16], [6.188, 0.344, 5.758], [8.029, 0.079, 7.603], [1.421, 7.861, 8.341], [0.116, 3.302, 11.111], [2.064, 2.247, 7.529], [4.922, 0.519, 8.11], [5.842, 1.588, 11.984], [10.311, 8.581, 6.518], [8.949, 4.845, 6.269], [3.718, 6.763, 8.976], [2.278, 10.024, 12.41], [7.895, 7.735, 12.582], [8.534, 4.493, 9.134], [4.21, 0.388, 9.552], [1.906, 10.106, 6.972], [2.13, 1.106, 6.395], [8.826, 1.08, 11.468], [5.07, 1.144, 6.61], [5.334, 5.141, 7.628], [5.378, 9.702, 13.778], [5.379, 8.577, 12.564], [8.724, 1.173, 9.856], [7.878, 5.852, 9.649], [7.746, 10.481, 5.997], [3.649, 1.097, 5.812], [9.071, 6.394, 5.764], [5.21, 4.853, 10.174], [5.414, 3.154, 12.137], [9.815, 1.931, 7.497], [0.899, 1.515, 5.397], [5.32, 0.731, 13.253], [9.45, 4.824, 7.826], [9.256, 0.728, 8.436], [8.181, 7.773, 7.924], [7.981, 8.925, 5.558], [3.484, 4.836, 12.156], [7.449, 1.667, 12.029], [8.751, 1.072, 5.28], [5.138, 6.396, 16.373], [6.564, 7.841, 10.321], [1.059, 3.01, 9.851], [1.626, 8.989, 20.763], [6.936, 9.105, 24.291], [4.976, 7.518, 19.107], [8.686, 6.521, 23.192], [5.184, 1.269, 23.189], [3.414, 4.852, 20.592], [5.184, 6.519, 23.193], [8.604, 6.279, 21.089], [6.959, 4.779, 20.62], [2.111, 5.4, 16.527], [8.645, 2.198, 19.384], [10.297, 8.918, 18.892], [1.683, 10.4, 24.66], [6.903, 8.357, 19.036], [10.439, 5.112, 22.712], [1.723, 1.022, 21.01], [10.435, 9.108, 24.292], [1.684, 6.519, 23.196], [10.431, 10.362, 22.707], [3.408, 0.936, 18.904], [8.671, 3.652, 20.877], [3.433, 10.357, 22.705], [10.435, 3.856, 24.293], [6.936, 2.382, 22.901], [1.682, 2.706, 24.717], [1.616, 10.103, 16.975], [8.773, 7.515, 19.369], [3.389, 3.472, 19.077], [1.089, 7.699, 17.309], [8.686, 7.957, 24.719], [5.259, 10.156, 16.994], [5.184, 10.398, 24.662], [6.873, 9.992, 20.561], [10.436, 7.638, 22.901], [9.47, 9.421, 16.33], [10.489, 6.329, 19.257], [8.683, 10.398, 24.666], [3.389, 10.166, 20.548], [8.686, 1.27, 23.191], [3.435, 9.106, 24.29], [10.394, 10.18, 20.585], [1.684, 7.959, 24.72], [5.096, 0.987, 20.999], [8.083, 5.456, 18.889], [6.937, 10.356, 22.706], [3.434, 7.632, 22.904], [5.346, 6.238, 20.796], [5.079, 8.959, 20.668], [1.451, 2.815, 17.223], [5.15, 2.276, 19.291], [10.434, 2.39, 22.898], [1.646, 2.343, 19.315], [3.354, 1.413, 15.756], [6.936, 7.632, 22.902], [8.682, 5.148, 24.663], [1.646, 7.509, 19.363], [8.688, 0.956, 21.086], [1.661, 3.735, 20.853], [5.185, 2.706, 24.716], [3.431, 5.105, 22.71], [10.421, 4.873, 20.634], [5.188, 3.687, 20.818], [6.932, 5.106, 22.708], [3.434, 2.383, 22.902], [5.183, 5.147, 24.666], [3.433, 3.854, 24.293], [8.686, 2.707, 24.719], [1.682, 1.271, 23.188], [1.688, 6.249, 21.103], [5.185, 7.957, 24.716], [6.935, 3.854, 24.291], [1.684, 5.149, 24.672], [7.264, 4.152, 15.509], [6.434, 7.016, 15.502], [3.326, 3.347, 16.19], [10.406, 1.072, 19.143], [1.609, 8.337, 14.869], [10.457, 3.581, 19.052], [10.1, 1.984, 11.899], [8.862, 2.778, 17.399], [10.425, 3.457, 17.386], [8.674, 8.976, 20.802], [4.31, 7.65, 16.955], [4.074, 9.33, 14.629], [2.337, 3.691, 14.336], [0.29, 9.134, 17.331], [4.479, 5.153, 15.602], [4.931, 2.855, 17.213], [3.287, 6.274, 19.165], [1.852, 6.168, 13.647], [3.322, 8.833, 18.896], [2.135, 8.306, 13.0], [7.768, 4.637, 17.139], [6.871, 3.407, 18.996], [0.704, 6.348, 15.753], [6.943, 0.907, 19.148], [9.996, 4.793, 16.596], [7.956, 8.358, 15.783], [3.48, 9.978, 16.779], [5.829, 5.895, 17.787]]}, "structure_after_r2SCAN": {"cell_angstrom": [10.5, 10.5, 30.0], "elements": "Si O Si Si Si O O O O Si O O Si O O O O O Si O O Si O O Si Si O Si O Si O O O O Si O O Si O Si O O O Si Si O Si Si Si O Si O O O Si O O O O O O O O Si O O O O O Si O O O Hf Hf Hf Hf Hf Hf O Hf O Hf O O O O O Hf Hf O O O O Hf O O O Hf O O O O O Hf O O O O Hf Hf Hf Hf O O O O O O O O Hf O Hf O O O Hf O O O O Hf O O O O Hf O Hf O O Hf O O O U O O O O O Be O O O O Be O O O O O U U O U O O U U O", "tags": "1111011000111011111000110010011000100100011110010011110001100100001101111212212111112121222112222111121212112122121122111121122111221122222212221111111111111111111111111111", "positions_angstrom": [[9.121, 8.528, 11.884], [8.952, 10.119, 12.057], [6.337, 7.518, 11.905], [2.711, 7.943, 9.444], [8.864, 7.868, 6.439], [9.337, 7.064, 14.817], [2.286, 7.598, 10.974], [5.533, 2.681, 6.776], [7.373, 4.471, 6.136], [2.384, 2.802, 8.992], [6.586, 9.612, 14.599], [9.288, 3.961, 10.419], [5.01, 4.711, 11.775], [10.433, 10.126, 8.667], [5.332, 0.72, 10.677], [8.246, 7.176, 17.171], [9.093, 8.136, 10.314], [3.184, 1.626, 9.765], [7.895, 7.447, 9.477], [9.747, 3.645, 5.488], [7.304, 3.575, 8.581], [9.928, 2.061, 5.868], [5.861, 6.008, 12.321], [-0.014, 8.089, 12.558], [4.35, 5.27, 8.896], [6.373, 3.944, 7.287], [3.457, 9.421, 9.527], [0.784, 9.171, 7.655], [3.167, 4.187, 8.777], [2.114, 4.67, 13.063], [0.882, 4.247, 12.112], [6.188, 0.344, 5.758], [8.029, 0.079, 7.603], [1.421, 7.861, 8.341], [0.097, 3.294, 11.085], [2.064, 2.247, 7.529], [4.922, 0.519, 8.11], [5.794, 1.607, 11.97], [10.311, 8.581, 6.518], [8.949, 4.845, 6.269], [3.718, 6.763, 8.976], [2.132, 9.964, 12.36], [7.801, 7.813, 12.589], [8.524, 4.507, 9.126], [4.202, 0.385, 9.544], [1.906, 10.106, 6.972], [2.13, 1.106, 6.395], [8.787, 1.1, 11.475], [5.07, 1.144, 6.61], [5.334, 5.141, 7.628], [5.178, 9.73, 13.716], [5.272, 8.597, 12.52], [8.709, 1.161, 9.862], [7.871, 5.864, 9.657], [7.746, 10.481, 5.997], [3.649, 1.097, 5.812], [9.071, 6.394, 5.764], [5.186, 4.869, 10.193], [5.376, 3.174, 12.128], [9.815, 1.931, 7.497], [0.899, 1.515, 5.397], [5.184, 0.764, 13.216], [9.45, 4.824, 7.826], [9.256, 0.728, 8.436], [8.181, 7.773, 7.924], [7.981, 8.925, 5.558], [3.469, 4.886, 12.224], [7.402, 1.671, 12.045], [8.751, 1.072, 5.28], [4.852, 6.423, 16.298], [6.511, 7.843, 10.297], [1.041, 2.983, 9.834], [1.294, 8.965, 20.701], [6.593, 9.071, 24.21], [4.656, 7.523, 19.032], [8.343, 6.487, 23.111], [4.841, 1.236, 23.109], [3.088, 4.832, 20.491], [4.841, 6.485, 23.112], [8.262, 6.244, 21.015], [6.631, 4.762, 20.548], [1.78, 5.398, 16.482], [8.318, 2.176, 19.324], [9.956, 8.902, 18.832], [1.34, 10.366, 24.58], [6.581, 8.365, 18.952], [10.096, 5.079, 22.632], [1.382, 1.0, 20.922], [10.092, 9.074, 24.211], [1.341, 6.486, 23.116], [10.088, 10.328, 22.627], [3.058, 0.948, 18.827], [8.342, 3.62, 20.806], [3.09, 10.323, 22.625], [10.092, 3.822, 24.213], [6.593, 2.348, 22.821], [1.339, 2.672, 24.636], [1.237, 10.127, 16.955], [8.437, 7.494, 19.323], [3.061, 3.49, 18.878], [0.763, 7.687, 17.252], [8.343, 7.923, 24.638], [4.858, 10.208, 16.977], [4.841, 10.364, 24.582], [6.545, 9.97, 20.488], [10.093, 7.604, 22.821], [9.154, 9.451, 16.291], [10.153, 6.329, 19.213], [8.34, 10.365, 24.586], [3.052, 10.153, 20.477], [8.343, 1.236, 23.11], [3.092, 9.072, 24.209], [10.061, 10.156, 20.514], [1.342, 7.926, 24.639], [4.759, 0.964, 20.904], [7.746, 5.447, 18.826], [6.594, 10.322, 22.625], [3.091, 7.598, 22.824], [5.024, 6.212, 20.7], [4.743, 8.939, 20.593], [1.102, 2.849, 17.136], [4.833, 2.242, 19.196], [10.091, 2.356, 22.818], [1.306, 2.316, 19.232], [3.008, 1.447, 15.816], [6.593, 7.598, 22.822], [8.339, 5.114, 24.582], [1.321, 7.49, 19.305], [8.34, 0.925, 20.991], [1.357, 3.7, 20.742], [4.842, 2.672, 24.635], [3.088, 5.071, 22.629], [10.088, 4.851, 20.558], [4.836, 3.656, 20.698], [6.589, 5.072, 22.627], [3.091, 2.349, 22.822], [4.84, 5.113, 24.585], [3.09, 3.82, 24.212], [8.343, 2.673, 24.638], [1.339, 1.238, 23.107], [1.367, 6.208, 21.014], [4.842, 7.923, 24.636], [6.592, 3.82, 24.21], [1.342, 5.115, 24.592], [6.954, 4.183, 15.41], [6.156, 7.013, 15.417], [3.026, 3.386, 16.266], [10.077, 1.062, 19.069], [1.4, 8.284, 14.87], [10.115, 3.576, 18.967], [10.062, 2.003, 11.904], [8.535, 2.792, 17.306], [10.091, 3.49, 17.306], [8.342, 8.944, 20.756], [4.031, 7.679, 16.876], [3.836, 9.356, 14.519], [2.259, 3.639, 14.306], [-0.029, 9.119, 17.296], [4.165, 5.17, 15.577], [4.732, 2.849, 17.106], [2.97, 6.277, 19.085], [1.707, 6.131, 13.671], [2.985, 8.838, 18.815], [2.041, 8.275, 12.982], [7.415, 4.589, 17.072], [6.559, 3.391, 18.921], [0.416, 6.374, 15.66], [6.609, 0.894, 19.068], [9.678, 4.835, 16.512], [7.686, 8.351, 15.735], [3.098, 9.964, 16.711], [5.532, 5.91, 17.71]]}, "run_times": ["melt and quench of 2 cells with the learned potential PET-MAD, 64 runs (172 atoms): 2,895 to 4,950 s each on 4 vCPUs (AMD EPYC, Intel Xeon).", "r²SCAN relaxation, 128 runs (172 atoms): 465 to 4,455 s each on 16 vCPUs (AMD EPYC, Intel Xeon).", "HSE06 single point, 4 runs (172 atoms): 569 to 924 s each on 16 vCPUs (AMD EPYC)."]}